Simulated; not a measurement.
{"material": "amorphous Zr₀.₆Ta₀.₄O₂.₂ on GaP", "family": "amorphous insulators on silicon, germanium and other cubic channels", "design": {"channel": "GaP", "host": "Zr", "guest": "Ta", "share": 0.4, "nitrogen": 0}, "what": "band alignment of amorphous Zr₀.₆Ta₀.₄O₂.₂ and GaP(001), as the mean of 10 stacks", "method": "A stack is periodic, with two abrupt interfaces on GaP(001), and has no native oxide, interlayer, hydrogen or fixed charge. Both of the channel's faces end in Ga. The insulator has just enough extra anions to take the electrons of the faces' cut bonds. The insulator was melted and quenched between the faces by the learned potential PET-MAD, with every mass set to 25 u, under restraints that keep the channel whole, its back bonds free of anions, the anions apart and the film unpolarised. Then r²SCAN relaxed it for up to about eight steps at one k-point, with the channel's inner planes held, and lined up the two sides by the potentials at their atoms. The insulator's edges are medians over 6 cells of the glass alone, which PET-MAD quenched and r²SCAN relaxed. They are from PBE0 with 1/ε∞ of exact exchange, in one snapshot of PET-MAD's zero-point and 300 K vibrations. The channel's edges are HSE06's at r²SCAN's lattice, with the valence edge raised as spin–orbit coupling raises r²SCAN's. The code is our DFT code, but for the channel's lattice and spin–orbit shift and the glass's ε∞, which are VASP's. The optical permittivity is from r²SCAN in VASP.", "check_against_measurements": {"summary": "This method failed its check, against internal photoemission from one group on 12 channels and photoemission from seven groups on silicon. Between channels, a change in the insulator's conduction edge over the channel's valence edge was 0.68 eV off (root mean square), where 0.5 was allowed and predicting no change gives 0.70. A change of insulator was 0.69 eV off for electrons, against 0.64, and 0.87 for holes, against 0.92. Without silica, both were about twice as far off as predicting no change. Against internal photoemission, the conduction edges of insulators other than silica lay 0.5 eV too low on silicon, on average, and 0.5 eV too high on germanium. Barriers for holes were 0.7 eV too high on average, and Al₂O₃'s and HfO₂'s on silicon 0.9 to 2.3 eV too high. Nine of the alloy channels weren't compared, SiGe among them. The channel's gap, which the barrier for electrons subtracts, is unchecked, as are the density, the permittivity and the bonds.", "properties": {}}, "caveats": ["The potential feels no long-range field, and it sets where the ions near the interface end up, and so the interface's dipole. Melting eight pairs again in r²SCAN moved their mean barriers by up to 0.7 eV, and the standard errors leave that out.", "A stack has a gap if r²SCAN gives it over 0.3 eV at its one k-point. The others are averaged in, and the mean is unsound if they are the majority.", "By our own rule, a cell is partly crystallised if its cations' strongest Bragg peak is over half a perfect crystal's. Glassy ones have 0.15 to 0.4 of it, and some lie between.", "The hybrid's gaps of these glasses can miss those of real films by about 2 eV either way. Silica's is 9.9 eV against a measured 8.9 (Afanas'ev and Stesmans, 2000)."], "percent_of_stacks_with_a_gap": 100.0, "channel_gap_ev": 2.237, "values": {"electron_barrier_ev": 0.908, "hole_barrier_ev": 2.342, "insulator_gap_ev": 5.487, "density_g_cm3": 6.097, "optical_permittivity": 4.3}, "standard_errors_of_sampling": {"electron_barrier_ev": 0.109, "hole_barrier_ev": 0.124, "insulator_gap_ev": 0.164, "density_g_cm3": 0.14, "optical_permittivity": 0.107}, "standard_deviation_between_stacks_ev": 0.241, "with_the_glass_edges_from": {"r2scan": {"electron_barrier_ev": 0.308, "hole_barrier_ev": 1.554}, "hse06": {"electron_barrier_ev": 0.689, "hole_barrier_ev": 2.238}, "dielectric_dependent_pbe0_at_rest": {"electron_barrier_ev": 1.013, "hole_barrier_ev": 2.501}}, "partly_crystallised_but_counted_with_the_rest": {"stacks": "0 of 10", "cells_of_the_glass": "0 of 6"}, "definitions": "The barrier for holes is the channel's valence edge less the insulator's, and that for electrons is the insulator's conduction edge less the channel's. By our own rule, the glass's valence edge passes over one filled level for every 20 anions, which in oxides usually puts it 0.2 to 0.7 eV under the highest, and with nitrogen can put it further. Its conduction edge passes over up to as many empty levels that are spread over fewer than ten atoms.", "run_times": ["r²SCAN and HSE06 on the channel's crystal in our DFT code (8 atoms): 15 s on 16 vCPUs (AMD EPYC).", "melt, quench and vibrations of the glass with PET-MAD, 6 runs (96 atoms): 2,016 to 2,925 s each on 4 vCPUs (AMD EPYC).", "r²SCAN relaxation of the glass in our DFT code, 6 runs (96 atoms): 234 to 653 s each on 16 vCPUs (AMD EPYC, Intel Xeon).", "levels of the glass in our DFT code, once with HSE06 and twice with dielectric-dependent PBE0, 6 runs (96 atoms): 194 to 673 s each on 16 vCPUs (AMD EPYC, Intel Xeon).", "melt and quench of the insulator on the channel with PET-MAD, 10 runs (212 atoms): 837 to 1,239 s each on 16 vCPUs (AMD EPYC).", "r²SCAN relaxation of the stack in our DFT code, 10 runs (212 atoms): 173 to 340 s each on 16 vCPUs (AMD EPYC, Intel Xeon)."]}